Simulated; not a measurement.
{"formula": "V12O29", "space_group": "P-1", "property": "band gap and magnetic moments under pressure", "method": {"name": "r²SCAN+U (U = 1 eV on V), from cells of slightly less and more volume with the shape and atoms relaxed, at 0 K", "program": "dft", "known_error": "In our tests of r²SCAN on nine mostly stiff crystals without moments, the gap's dE/d ln V was on average 1.0 eV from the measured one and its dE/dP 7 meV per GPa, though a soft crystal's error per GPa can be many times that, and those tests say nothing of a magnet's slopes."}, "notes": ["The remaining notes are on the crystal's structure and ground state.", "r²SCAN+U can choose the wrong magnetic order, or give one to a crystal that really has none.", "A U can give moments to a compound with one d electron that really has none, as it does the metal SrVO₃, and VO₂, whose ions really pair.", "With a U, an order of the d orbitals can distort a crystal far more than it really does."], "caution": "Some of these results are doubtful; see the notes after them.", "values": {"gap_slope_with_pressure_meV_per_GPa": -20.6, "gap_slope_with_log_volume_eV": 1.37, "least_direct_gap_slope_with_log_volume_eV": 0.97, "log_moment_slope_with_log_volume": -0.26, "hydrostatic_bulk_modulus_GPa": 66.4}, "structure": {"cell": {"a": 7.184, "b": 10.15, "c": 14.14, "alpha": 78.09, "beta": 82.69, "gamma": 89.99}, "sites": [["V", "2i", 0.0411, 0.3584, 0.3311], ["V", "2i", 0.054, 0.0367, 0.2848], ["V", "2i", 0.0995, 0.2914, 0.1076], ["V", "2i", 0.1603, 0.472, 0.8574], ["V", "2i", 0.1747, 0.1534, 0.7996], ["V", "2i", 0.2187, 0.4063, 0.6262], ["V", "2i", 0.2803, 0.588, 0.3798], ["V", "2i", 0.3252, 0.8474, 0.2008], ["V", "2i", 0.3386, 0.533, 0.1435], ["V", "2i", 0.4026, 0.7123, 0.8906], ["V", "2i", 0.4457, 0.9632, 0.7157], ["V", "2i", 0.4571, 0.6428, 0.6682], ["O", "2i", 0.0075, 0.2722, 0.4368], ["O", "2i", 0.0259, 0.0007, 0.3979], ["O", "2i", 0.0345, 0.5454, 0.3579], ["O", "2i", 0.062, 0.2259, 0.2558], ["O", "2i", 0.0667, 0.8667, 0.2376], ["O", "2i", 0.0907, 0.4897, 0.1685], ["O", "2i", 0.1011, 0.1395, 0.0985], ["O", "2i", 0.132, 0.3782, 0.969], ["O", "2i", 0.1454, 0.1104, 0.9127], ["O", "2i", 0.1466, 0.6542, 0.8851], ["O", "2i", 0.1824, 0.3351, 0.7762], ["O", "2i", 0.1866, 0.9814, 0.7495], ["O", "2i", 0.2002, 0.5928, 0.6995], ["O", "2i", 0.2218, 0.2557, 0.6134], ["O", "2i", 0.2495, 0.5025, 0.5016], ["O", "2i", 0.2794, 0.7427, 0.3834], ["O", "2i", 0.2978, 0.4039, 0.309], ["O", "2i", 0.312, 0.019, 0.2502], ["O", "2i", 0.3225, 0.6626, 0.2199], ["O", "2i", 0.3402, 0.3453, 0.1135], ["O", "2i", 0.3525, 0.8917, 0.0879], ["O", "2i", 0.3659, 0.6225, 0.0325], ["O", "2i", 0.4001, 0.8656, 0.8983], ["O", "2i", 0.4244, 0.5159, 0.8342], ["O", "2i", 0.4347, 0.1327, 0.763], ["O", "2i", 0.4401, 0.7752, 0.7421], ["O", "2i", 0.4634, 0.4551, 0.6419], ["O", "2i", 0.4743, 0.0009, 0.6026], ["O", "2i", 0.4765, 0.7275, 0.5621]], "relaxed_in": "r²SCAN+U (U = 1 eV on V)", "starting_structure": "a calculated one from the Materials Project"}, "ground_state": {"method": "r²SCAN+U", "program": "dft", "energy_above_hull_meV_per_atom": 29, "band_gap_eV": 0.14, "magnetic_order": "ferromagnetic"}, "notes_on_the_results": {"notes": ["With 1% less and more volume (steps of 0.01 in ln V), and the shape and atoms relaxed, in the same magnetic order, the pressure changes by +0.69 and −0.63 GPa, which is a bulk modulus of 66.4 GPa. Each 1% of volume changes a by 0.04%, b by 0.37% and c by 0.56%, and the angles too.", "The r²SCAN+U gap changes by −13 meV when squeezed and by +14 meV when stretched, so dE/d ln V is 1.37 eV and dE/dP is −20.6 meV per GPa.", "The least direct gap changes by −9 meV when squeezed and by +11 meV when stretched, so its dE/d ln V is 0.97 eV and its dE/dP is −14.6 meV per GPa.", "The integral of the spin density's size, which is 0.08 μB per atom, changes by +0.26% when squeezed and by −0.26% when stretched, so d ln m/d ln V is −0.26. The net moment doesn't change.", "A slope of under 1 eV in the volume is within the method's error, so even its sign is unsure.", "The remaining notes are on the crystal's structure and ground state.", "The crystal's relaxation began in space group C2/m with 41 atoms in the primitive cell, and didn't keep that symmetry."]}, "run_times": {"this_property": ["r²SCAN+U relaxation in a fixed cell, 11 runs (82 atoms, 48 k-points, spin-polarised): from 4.7 min (2 steps) to 17 min (9 steps) on 16 vCPUs (AMD EPYC), summing to 2.1 h.", "r²SCAN+U single point with band energies, 3 runs (82 atoms, 48 k-points, spin-polarised): from 5.7 min to 6.2 min (both of those: bands at 109 k-points) on 16 vCPUs (AMD EPYC), summing to 18 min.", "Together these used 39 vCPU-hours."]}}